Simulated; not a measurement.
{"formula": "Y3BiSb2", "space_group": "Immm", "property": "band gap", "method": {"name": "HSE06, without phonons or spin–orbit coupling, but for the values that name the coupling", "program": "dft", "known_error": "In our tests HSE06 closed several narrow gaps, of up to 0.3 eV, and an optical one of 0.75 eV. A zero can also be false where the real crystal has a lower symmetry."}, "structure": {"cell": {"a": 4.396, "b": 6.221, "c": 13.197}, "sites": [["Y", "2a", 0, 0, 0], ["Y", "4i", 0, 0, 0.3301], ["Bi", "2d", 0.5, 0, 0.5], ["Sb", "4j", 0.5, 0, 0.1657]], "relaxed_in": "r²SCAN+rVV10", "starting_structure": "a calculated one from the Alexandria database"}, "values": {"band_gap_eV": 0.0, "band_gap_with_spin_orbit_eV": 0.0}, "ground_state": {"method": "r²SCAN+rVV10", "program": "dft", "energy_above_hull_meV_per_atom": 1, "band_gap_eV": 0.0, "band_gap_with_spin_orbit_eV": 0.0, "magnetic_order": "none"}, "notes_on_the_results": {"notes": ["When HSE06 is made self-consistent with spin–orbit coupling, there is still no gap."]}, "run_times": {"this_property": ["HSE06 single point with band energies (6 atoms, 72 k-points, bands at 2 k-points): 13 s on 16 vCPUs (Intel Xeon).", "r²SCAN+SOC single point with band energies (6 atoms, 144 k-points, with a search for the band edges over many further k-points): 10 s on 16 vCPUs (AMD EPYC).", "HSE06+SOC single point (6 atoms, 72 k-points): 1.7 min on 16 vCPUs (AMD EPYC).", "r²SCAN single point, 2 runs (6 atoms): 5 s (48 k-points) and 16 s (480 k-points) on 4 vCPUs (AMD EPYC).", "r²SCAN single point with band energies (6 atoms, 243 k-points, bands at 220 k-points): 7 s on 16 vCPUs (AMD EPYC).", "Together these used 36 vCPU-minutes."]}}